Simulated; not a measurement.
{"formula": "Pd2Cu3Au", "space_group": "P4/mmm", "property": "plasma frequency and Fermi velocity", "method": {"name": "r²SCAN", "program": "The DFT code and BoltzTraP2 26.3.1", "known_error": "In our tests on 28 metals, its plasma frequencies missed the measured ones by 13% in the median and were mostly too high, most of all in the magnets Fe and FeSn, at 1.7 and 2.6 times the measured."}, "notes": ["BoltzTraP2 interpolated the bands from 234 irreducible k-points. The sums over the Fermi surface are at 300 K, without spin–orbit coupling. The plasma frequency is Drude's, unscreened. All electrons are taken to have one mean free path λ, which isn't calculated. Correlations that make electrons heavier are left out."], "caution": "The crystal's structure or ground state is in some doubt; see the notes after the results.", "values": {"plasma_frequency_eV": 5.93, "rms_fermi_velocity_1e5_m_per_s": 8.71, "resistivity_times_mean_free_path_1e-16_ohm_m2": 12.9}, "structure": {"cell": {"a": 3.045, "c": 8.812}, "sites": [["Pd", "2g", 0, 0, 0.1637], ["Cu", "1c", 0.5, 0.5, 0], ["Cu", "2h", 0.5, 0.5, 0.3254], ["Au", "1b", 0, 0, 0.5]], "relaxed_in": "r²SCAN", "starting_structure": "a calculated one from the Alexandria database"}, "ground_state": {"method": "r²SCAN", "program": "dft", "energy_above_hull_meV_per_atom": 15, "magnetic_order": "none"}, "notes_on_the_results": {"notes": ["On their own k-mesh, these sums have 0.24 states per eV and atom at the Fermi level.", "The resistivity times λ is 12.3 × 10⁻¹⁶ Ω m² in the ab plane and 14.1 along c, with a harmonic mean of 12.9.", "The remaining notes are on the crystal's structure and ground state.", "The crystal's relaxation moved far from the starting structure.", "Another structure of this formula, one from Alexandria in space group Cmmm, lies 8 meV per atom below the crystal."]}, "run_times": {"this_property": ["r²SCAN single point with band energies, 3 runs (6 atoms, 486 k-points): from 14 s (bands at 98 k-points) to 25 s (bands at 320 k-points) on 4 vCPUs (AMD EPYC), summing to 60 s.", "BoltzTraP2, band interpolation and Boltzmann transport, 2 runs (6 atoms, 6 bands): 12 s (98 irreducible k-points) and 13 s (234 irreducible k-points) on 4 vCPUs (Intel Xeon).", "Together these used 5.7 vCPU-minutes."]}}